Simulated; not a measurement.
{"formula": "Y6Ru2Bi", "space_group": "Immm", "property": "relaxed structure and formation energy", "method": {"name": "r²SCAN", "program": "our DFT code", "known_error": "On alloys and other crystals with few anions or none in our tests, it missed measured formation enthalpies by 0.05 eV per atom and volumes by 1.5% on average. Its competing phases and elements may have used any of our builds. Put on one zero, their energies agreed within 0.13 meV per atom in nine of ten, but about one magnetic run in fifty ended in another state."}, "notes": ["A learned potential took the relaxation's first steps, and DFT finished it. No distortion of lower symmetry was looked for, except any that an order of spins or orbitals brings, so the crystal may be unstable against one.", "The values with spin–orbit coupling rest on a further run, with no atom moved and the spins started along c. All the others leave it out. In our tests on six compounds, our DFT code and VASP differed by 0.01 eV per atom on average in the coupling's effect on the formation energy.", "The hull is built from a list of measured and predicted phases of these elements, in the same method. Most of those were relaxed by a learned potential and then loosely by DFT, which in a few left the potential's cell as it was.", "In our tests the cohesive energies of 22 transition metals missed by 0.4 eV per atom on average, and a compound carries its elements' errors in proportion.", "Without spin–orbit coupling, which lowers free atoms of Tl, Pb, Bi and Po, the cohesive energy is too high.", "The states at the Fermi level are averaged over about 0.1 eV.", "A label such as Y1 counts that element's sites, in the structure's order.", "The formation energy is relative to hcp Y (ferromagnetic in r²SCAN, unlike the real metal; the moments lower that metal by about 40 meV per Y atom), hcp Ru and rhombohedral Bi.", "Our list of phases has no other structure of this formula, so none was compared."], "caution": "Some of these results are doubtful; see the notes after them.", "structure": {"cell": {"a": 9.557, "b": 9.797, "c": 10.304}, "sites": [["Y", "8l", 0, 0.288, 0.2369], ["Y", "8m", 0.1827, 0, 0.1711], ["Y", "8n", 0.285, 0.3183, 0], ["Ru", "4g", 0, 0.1681, 0], ["Ru", "4i", 0, 0, 0.3777], ["Bi", "2b", 0, 0.5, 0.5], ["Bi", "2d", 0.5, 0, 0.5]], "relaxed_in": "r²SCAN", "before_relaxation": {"source": "a calculated one from the Alexandria database", "space_group": "Immm", "cell": {"a": 9.546, "b": 9.766, "c": 10.391}, "sites": [["Y", "8l", 0, 0.2878, 0.2389], ["Y", "8m", 0.185, 0, 0.1709], ["Y", "8n", 0.2844, 0.3178, 0], ["Ru", "4g", 0, 0.1679, 0], ["Ru", "4i", 0, 0, 0.3758], ["Bi", "2b", 0, 0.5, 0.5], ["Bi", "2d", 0.5, 0, 0.5]]}}, "values": {"formation_energy_eV_per_atom": -0.454, "energy_above_hull_meV_per_atom": 56, "cohesive_energy_eV_per_atom": 4.85, "band_gap_eV": 0.0, "states_at_fermi_level_per_eV_per_atom": 0.68, "unenhanced_sommerfeld_coefficient_mJ_per_K2_per_mol_of_atoms": 1.6, "density_g_per_cm3": 6.5, "volume_Å3_per_atom": 26.8, "magnetic_order": "ferromagnetic", "kind_of_order_is_decided_in_this_method": false, "net_moment_μB_per_formula_unit": 0.41, "formation_energy_with_spin_orbit_eV_per_atom": -0.441, "band_gap_with_spin_orbit_eV": 0.0, "dimensions_of_bonding": 3, "is_polar": false, "nearest_neighbours_Å": {"Ru–Ru": 2.52, "Y–Ru": 2.71, "Y–Bi": 3.21}, "neighbours": {"Y1": "2 Ru at 2.71 and 3.17 Å, 2 Bi at 3.21 and 3.41 Å and 6 Y (2 at 3.39, 2 at 3.56 and 2 at 3.67 Å)", "Y2": "3 Ru (1 at 2.75 and 2 at 2.98 Å), 10 Y at 3.39 to 3.84 Å and 1 Bi at 3.51 Å", "Y3": "3 Ru (2 at 3.00 and 1 at 3.10 Å), 2 Bi at 3.25 and 3.73 Å and 9 Y at 3.56 to 3.84 Å", "Ru1": "8 Y (2 at 2.71, 4 at 2.98 and 2 at 3.10 Å), 1 Bi at 3.25 Å and 1 Ru at 3.29 Å", "Ru2": "1 Ru at 2.52 Å and 8 Y (2 at 2.75, 4 at 3.00 and 2 at 3.17 Å)", "Bi1": "12 Y (4 at 3.41, 4 at 3.51 and 4 at 3.73 Å) [icosahedron]", "Bi2": "8 Y (4 at 3.21 and 4 at 3.25 Å) and 2 Ru at 3.25 Å"}, "lowest_mixture_of_other_formulas": [{"formula": "Y7Ru3", "space_group": "Pnma", "share_of_atoms": 0.556, "formation_energy_eV_per_atom": -0.326, "structure_is_by_analogy": true}, {"formula": "Y5RuBi2", "space_group": "Pnma", "share_of_atoms": 0.444, "formation_energy_eV_per_atom": -0.74, "structure_is_by_analogy": true}], "energy_above_that_mixture_meV_per_atom": 56}, "notes_on_the_results": {"notes": ["The magnetic order is undecided, since no order with opposed spins was tried. DFT often gives a metal weak moments that the real one lacks, so this one's may not be real.", "Its states at the Fermi level have no value with spin–orbit coupling, since the ground state and the further runs with it and without it don't all have the same net moment, which may or may not be the coupling's doing."]}, "run_times": {"relaxation_and_ground_state": ["The learned potential PET-MAD, first guess at the structure, which DFT may not use (18 atoms): 11 s on 4 vCPUs (AMD EPYC).", "Our DFT code, r²SCAN single point, 2 runs (18 atoms): 18 s (4×4×4 k-mesh, light settings) and 92 s (3×3×3 k-mesh, spin-polarised) on 4 vCPUs (Intel Xeon).", "Our DFT code, r²SCAN single point, 4 runs (18 atoms): from 21 s (192 k-points) to 63 s (192 k-points, spin-polarised) on 16 vCPUs (Intel Xeon), summing to 2.2 min.", "Our DFT code, r²SCAN relaxation (18 atoms, 96 k-points, spin-polarised, 6 steps): 2.5 min on 16 vCPUs (Intel Xeon).", "Our DFT code, r²SCAN single point with band energies (18 atoms, 192 k-points, bands at 107 k-points, spin-polarised): 3.1 min on 16 vCPUs (Intel Xeon).", "Our DFT code, r²SCAN single point with density of states, 2 runs (18 atoms, 45 k-points, 360-point k-mesh for the density of states, spin-polarised): 74 to 76 s each on 16 vCPUs (Intel Xeon).", "Our DFT code, r²SCAN+SOC single point with density of states (18 atoms, 45 k-points, 360-point k-mesh for the density of states): 4.7 min on 16 vCPUs (Intel Xeon).", "Together these used 4.1 vCPU-hours."]}}